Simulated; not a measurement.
{"material": "amorphous Si₈₂Al₁₈ oxide", "nominal_atomic_percent": {"Al": 6.19, "O": 65.64, "Si": 28.18}, "how_its_cells_were_made": "The learned potential PET-MAD-S 1.6 cooled 6 melts of about 99 atoms (starting temperature 3800 to 4400 K) at 83 to 97 K/ps, with its pressure corrected to DFT's, to 45% of their starting temperature, and then to 300 K in a few ps. VASP, in r²SCAN+rVV10 without spin, then relaxed each glass's atoms and volume at 0 K. Springs kept the hot anions from pairing. So fast a quench leaves more disorder than a real glass has, and the composition may really crystallise or unmix.", "cell": "Number 2 of 6. One cell's values scatter about the glass's.", "atoms_in_the_cell": {"Al": 6, "O": 65, "Si": 28}, "structure": {"method": "A learned potential's quench, last relaxed in r²SCAN+rVV10 by our DFT code.", "cubic_cell_side_angstrom": 11.484, "positions_angstrom": {"Al": [[10.19, 3.04, 6.05], [4.14, 2.46, 0.53], [6.26, 11.46, 7.03], [5.35, 4.96, 6.45], [11.36, 0.99, 10.0], [6.85, 11.16, 3.95]], "O": [[3.29, 8.06, 0.03], [10.38, 8.34, 4.65], [0.1, 2.48, 9.15], [9.67, 1.53, 6.68], [7.39, 0.38, 5.61], [5.42, 3.47, 1.21], [2.89, 10.61, 3.08], [1.08, 2.76, 2.47], [1.88, 1.12, 4.44], [2.03, 5.34, 2.34], [2.74, 3.52, 0.5], [4.52, 8.19, 4.89], [1.78, 8.84, 8.92], [4.23, 3.62, 6.61], [3.81, 5.78, 5.6], [4.62, 10.13, 1.16], [5.42, 10.11, 6.45], [9.77, 6.22, 0.33], [7.8, 3.14, 0.02], [11.47, 2.91, 4.91], [10.78, 4.21, 7.4], [8.83, 6.21, 4.35], [11.14, 5.97, 5.6], [9.73, 0.4, 9.83], [10.97, 5.05, 9.8], [8.03, 9.9, 10.16], [7.06, 0.83, 10.02], [6.54, 5.0, 5.22], [0.14, 9.05, 6.88], [1.71, 4.69, 6.77], [5.78, 5.94, 7.79], [0.45, 0.18, 2.52], [7.62, 7.66, 11.45], [0.72, 10.22, 4.65], [2.55, 7.87, 6.66], [0.2, 4.45, 0.72], [7.39, 7.8, 8.82], [0.22, 1.43, 0.18], [2.51, 3.66, 4.51], [7.64, 3.03, 2.57], [6.79, 9.48, 4.26], [8.86, 3.83, 5.38], [1.49, 7.96, 1.94], [7.83, 5.36, 10.2], [5.57, 8.95, 10.45], [9.76, 10.56, 5.8], [8.01, 11.22, 7.84], [10.1, 2.06, 2.17], [3.64, 1.13, 1.54], [5.47, 1.11, 7.98], [0.87, 6.79, 11.19], [1.02, 11.34, 9.4], [11.24, 6.4, 3.11], [0.55, 6.7, 7.94], [3.36, 10.37, 10.31], [6.75, 7.87, 6.29], [4.64, 1.87, 10.46], [5.37, 0.15, 3.25], [2.08, 7.12, 4.27], [6.48, 3.25, 9.17], [8.21, 0.4, 3.06], [9.08, 3.29, 9.16], [7.4, 5.36, 1.3], [1.09, 9.46, 11.3], [8.3, 5.96, 6.96]], "Si": [[8.61, 1.82, 2.6], [0.09, 1.51, 1.72], [4.24, 9.39, 11.26], [0.32, 5.47, 6.94], [8.11, 5.24, 5.47], [7.05, 6.89, 7.54], [1.34, 6.7, 2.91], [7.77, 3.76, 9.98], [10.34, 6.75, 4.41], [1.8, 10.1, 9.95], [4.16, 11.28, 2.24], [1.62, 4.09, 1.41], [8.16, 6.16, 0.1], [3.0, 4.33, 5.89], [1.69, 8.06, 0.34], [1.53, 11.21, 3.67], [1.26, 8.14, 7.6], [5.88, 8.92, 5.45], [10.62, 3.7, 9.01], [8.84, 0.22, 6.45], [8.27, 11.37, 9.55], [5.81, 1.75, 9.42], [1.35, 2.6, 4.19], [3.26, 7.33, 5.33], [6.95, 3.8, 1.26], [7.12, 8.57, 10.21], [11.0, 9.56, 5.49], [11.19, 5.68, 11.26]]}}, "density": {"method": "The volume that VASP's r²SCAN+rVV10 gave after the learned potential's quench.", "known_error": "It was 4% from the measured density (root mean square) in 45 oxide glasses and dense films.", "g_per_cm3": 2.18}, "thermal_conductivity": {"method": "Calculated by the harmonic theory of Allen and Feldman, in r²SCAN+rVV10 without spin, by our plane-wave PAW DFT code. That relaxed the cell's atoms again at its volume, to 0.003 eV/Å, and found its force constants by perturbation theory, at 500 eV and Γ. They were interpolated to 4×4×4 wavevectors, with the long-ranged forces of the Born charges. A mode's diffusivity sums its couplings to the others by the heat flux, and we gave that sum's delta function a Gaussian's standard deviation of 1.5 meV, which is four spacings of the lower half of the modes. The modes have Bose–Einstein statistics, and the structure is frozen at every temperature. Anharmonicity, the long free paths of sound waves, any electrons' heat and a film's interfaces are left out.", "known_error": "It usually reads low, and it failed its check on films. For about 55 bulk oxide glasses at room temperature, it gave a median 0.8 of the measured value, and 0.65 to 1.1 for eight in ten. About a quarter of those were measured as diffusivities, which we multiplied by our own heat capacities. For 19 oxide and nitride films the median was 0.8 too, but that range was 0.5 to 1.6, and it predicted the changes between one laboratory's films no better than assuming none. In–Zn and In–Ga–Zn oxides read 0.45 to 0.75, and no oxide of Hf or Zr could be checked. Other temperatures are nearly unchecked, and the cold values can be much lower still, as Si₃N₄'s was at 100 K.", "at_300_k_w_per_m_k": 0.912, "along_x_y_and_z_at_300_k_w_per_m_k": [1.04, 0.953, 0.741], "by_temperature_w_per_m_k": {"100 K": 0.467, "150 K": 0.643, "200 K": 0.763, "250 K": 0.848, "300 K": 0.912, "400 K": 0.999, "500 K": 1.05, "600 K": 1.09}}, "dielectric_response": {"method": "Perturbation theory in r²SCAN+rVV10 by our DFT code, on a shifted 2×2×2 mesh, with the ions' part from the harmonic modes at Γ. One soft mode can dominate that part in a cell.", "known_error": "These weren't themselves checked against measurements. In 356 oxide cells both constants were a median 2% above those of a method in VASP, whose static constant erred by about 25% against measured oxides. That one was 1.6 to 1.8 times too high for five of nine films with much La or Zr, and only 0.4 to 0.6 of the four highest measured constants, those of Nb₂O₅, SrTa₂O₆, LaLuO₃ and a bismuth borate.", "electronic_dielectric_constant": 2.14, "static_dielectric_constant": 3.9, "mean_born_charges_e": {"Al": 2.64, "O": -1.59, "Si": 3.14}}, "run_times": ["r²SCAN+rVV10 relaxation, perturbation theory with a field and Allen–Feldman sums in our DFT code (99 atoms): 417 s on 16 vCPUs (AMD EPYC)."]}